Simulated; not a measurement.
{"fragment": "BH2Cl", "formula": "BH2Cl", "face": "Ru(0001)", "about": "Part of a network of reactions for the thermal atomic layer deposition of Ru on itself. The slab was cut from the crystal at rev-vdW-DF2's lattice (a = 2.711, c = 4.276 Å), and is 6.4 Å thick, with its lowest 50% of atoms held. In rev-vdW-DF2's tests of this slab with Cl, CO and an adatom, a finer k-mesh than the energies' moved an energy of adsorption by up to 0.01 eV (0.5%), a wider cell (where the site was the same) by 0.01 eV (0.6%), and more held layers by 0.07 eV (3.3%), where the percentages are of those energies' mean size.", "method": "Plane-wave PAW DFT. rev-vdW-DF2 made the structures and vibrations, from starts that learned potentials proposed, and r²SCAN+rVV10, optB88-vdW and RPBE are single points on those structures. optB88-vdW is close kin to rev-vdW-DF2, so their agreement shows little, and RPBE has no dispersion, so it binds large fragments too weakly. A star marks what is adsorbed. Each fragment is alone in its cell on a clean face, where a film that grows is crowded and rough. Energies are electronic, with no zero-point energy unless they say so. The slab is Ru64, with its lowest 32 atoms held, in a cell of 1.02 nm² by 22.5 Å, with a dipole correction. Its k-mesh is 2×2 shifted for structures and 3×3 shifted for energies, which are extrapolated from a Gaussian smearing of 0.2 eV. Each energy had a search for lower electronic states. rev-vdW-DF2's also tested for a magnet, and the other methods have spin only where it found one. Free molecules and solids were relaxed in rev-vdW-DF2 too, in cells and meshes of their own, and each method has one cutoff for them and the slab. Atoms count as bonded within 1.22 times the sum of their covalent radii plus 0.1 Å, and hollows of different stacking aren't told apart. Wavenumbers are with the slab held still, so by the reduced mass the stretch of a bond to one of its atoms is too low, by up to about half where that atom is much the lighter.", "search": "The learned potential PET-MAD relaxed 40 starts, which were made by docking it at random sites. It then tried 16 changes to the lowest. Another learned potential relaxed 96 more starts. DFT relaxed 2 of the proposed structures.", "known_errors": ["Against 9 binding energies of H, O and small molecules on Ru, Rh and Ir, derived from measurements, the mean absolute error was 0.33 eV (29% of the mean size) in rev-vdW-DF2, 0.49 (43%) in r²SCAN+rVV10, 0.33 (29%) in optB88-vdW and 0.29 (25%) in RPBE. In rev-vdW-DF2, all of them were too strong. RPBE's error is mostly that of NH₃ and two alkanes, which it binds too weakly or not at all. In rev-vdW-DF2, 7 differences between them of over 0.2 eV (0.61 on average) were 25% off, and 100% had the right sign. So rev-vdW-DF2 missed our pass mark (0.2 eV and 25%, with differences under 50% off and 85% right in sign). Trends between faces are barely tested. No measured case had a halogen, a precursor or a large ligand, or was on Mo or a compound.", "A random 75 early fragments were searched again, about three times as hard and from another seed. In rev-vdW-DF2 that found a state over 0.1 eV lower (3% of a mean formation energy) in 6 of them, by at most 0.8 eV. The larger ones among them had had about 50 to 65 starts on PET-MAD, where later ones have 112."], "first_starts_that_became_something_else_on_PET-MAD": {"BH2* + Cl*": 7}, "adsorption_energy_eV": {"reaction": "BH2Cl(g) → BH2Cl*", "rev-vdW-DF2": -2.64, "r²SCAN+rVV10": -3.02, "optB88-vdW": -2.43, "RPBE": -1.78, "range": "1.24 eV, 50% of their mean size (0.59 eV without RPBE)", "signs": "agree"}, "formation_energy_eV": {"reaction": "BH3(g) + HCl(g) → BH2Cl* + H2(g)", "rev-vdW-DF2": -3.59, "r²SCAN+rVV10": -3.96, "optB88-vdW": -3.39, "RPBE": -2.67, "range": "1.29 eV, 38% of their mean size (0.57 eV without RPBE)", "signs": "agree"}, "desorption": {"about": "Whole, by detailed balance with an ideal gas, assuming that every collision sticks with no barrier, on 15 sites a nm². It may react sooner. The adsorbate's atoms vibrate harmonically on a rigid slab, with imaginary modes and those under 50 cm⁻¹ raised to that, which understates the entropy of what is loosely bound.", "°C": [200, 300, 400], "rev-vdW-DF2_zero_point_change_on_adsorbing_eV": 0.0, "free_energy_of_adsorption_at_10_Pa_eV": {"rev-vdW-DF2": [-1.38, -1.12, -0.86], "r²SCAN+rVV10": [-1.76, -1.5, -1.24], "optB88-vdW": [-1.18, -0.91, -0.65], "RPBE": [-0.53, -0.26, 0.0]}, "log10_rate_constant_per_s": {"rev-vdW-DF2": [-10.7, -5.8, -2.4], "r²SCAN+rVV10": [-14.7, -9.2, -5.3], "optB88-vdW": [-8.5, -4.0, -0.9], "RPBE": [-1.6, 1.7, 4.0], "range": [13.1, 10.9, 9.3], "range_without_RPBE": [6.2, 5.2, 4.4]}}, "in_rev-vdW-DF2": {"bonded": "B to 3 Ru; H to 1 Ru (×2); Cl to 1 Ru", "bonds_to_the_slab_Å": {"B1–Ru(s)": [2.16, 2.16, 2.24], "H2–Ru(s)": [1.79], "H3–Ru(s)": [1.8], "Cl4–Ru(s)": [2.5]}, "own_bonds_Å": {"B1–H2": 1.34, "B1–H3": 1.34, "B1–Cl4": 1.87}, "bader_charge_e": -0.34, "bader_charges_e": {"B1": 0.99, "H2": -0.38, "H3": -0.38, "Cl4": -0.56}, "work_function_eV": {"clean": 5.3, "with_it": 5.07}, "d_band_centre_of_the_bonded_atoms_when_clean_eV": -1.46, "largest_move_of_a_slab_atom_Å": 0.1, "wavenumbers_cm-1": "90 120 212 389 412 607 613 763 1178 1295 1680 1716", "poses_and_their_eV_above_it_on_the_structures_mesh": [["B to 3 Ru; H to 1 Ru (×2); Cl to 1 Ru", 0.0], ["B to 3 Ru; H to 1 Ru (×2); Cl to 1 Ru", 0.13]], "structure_Å": "B1 0.00 0.00 1.52; H2 -0.05 1.30 1.82; H3 -1.15 -0.61 1.82; Cl4 1.34 -0.77 2.57; Ru(s) -1.33 -0.85 0.05; Ru(s) 1.48 -0.86 0.08; Ru(s) 0.07 1.58 0.05"}, "run_times": ["a search for a fragment's poses with the learned potential PET-MAD (68 atoms): 143 s on 16 vCPUs (Intel Xeon).", "relaxations with a learned potential, and not DFT (68 atoms): 13 s on one shared H100.", "rev-vdW-DF2 relaxation of a slab, 3 runs (64 to 68 atoms): 29 to 117 s each on 16 vCPUs (AMD EPYC, Intel Xeon).", "rev-vdW-DF2 single point on a slab, with a search for lower electronic states, 3 runs (64 to 68 atoms): 16 to 351 s each on 16 vCPUs (AMD EPYC, Intel Xeon).", "r²SCAN+rVV10 single point on a slab, with a search for lower electronic states, 2 runs (64 to 68 atoms): 130 to 265 s each on 16 vCPUs (AMD EPYC, Intel Xeon).", "optB88-vdW single point on a slab, with a search for lower electronic states, 2 runs (64 to 68 atoms): 32 to 149 s each on 16 vCPUs (AMD EPYC).", "RPBE single point on a slab, with a search for lower electronic states, 2 runs (64 to 68 atoms): 24 to 32 s each on 16 vCPUs (AMD EPYC).", "rev-vdW-DF2 force constants of an adsorbate by finite differences in the DFT code (68 atoms): 862 s on 16 vCPUs (Intel Xeon)."]}